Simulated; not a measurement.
{"formula": "C14H14CuN4O6", "space_group": "P-1", "property": "band gap", "method": {"name": "HSE06, without phonons or spin–orbit coupling", "program": "dft", "known_error": "In our tests on nine magnetic oxides of copper, HSE06's gap was always wider than the measured one, by 1.4 eV on average."}, "notes": ["The least direct gap is taken within one spin.", "Excitations within a partly filled d shell can absorb light far below this gap.", "Coordinates of k are in the reciprocal axes of the conventional cell.", "The remaining notes are on the crystal's structure and ground state.", "r²SCAN binds monovalent Cu in oxides too weakly against divalent Cu and the metal, by about 0.1 eV for each Cu atom in our test against measurement. So it makes Cu₂O unstable against CuO and Cu, though the real one is stable.", "r²SCAN+rVV10 can choose the wrong magnetic order, or give one to a crystal that really has none."], "caution": "The crystal's structure or ground state is in some doubt; see the notes after the results.", "structure": {"cell": {"a": 5.875, "b": 7.974, "c": 8.51, "alpha": 78.41, "beta": 76.12, "gamma": 88.71}, "sites": [["Cu", "1a", 0, 0, 0], ["C", "2i", 0.1038, 0.7421, 0.5187], ["C", "2i", 0.1167, 0.3458, 0.9637], ["C", "2i", 0.1386, 0.6591, 0.9383], ["C", "2i", 0.2388, 0.5037, 0.9009], ["C", "2i", 0.2643, 0.9173, 0.249], ["C", "2i", 0.474, 0.5067, 0.8099], ["C", "2i", 0.4734, 0.1804, 0.5735], ["O", "2i", 0.0664, 0.9248, 0.2164], ["O", "2i", 0.2093, 0.2055, 0.9456], ["O", "2i", 0.245, 0.7994, 0.8953], ["N", "2i", 0.2955, 0.8362, 0.3931], ["N", "2i", 0.3332, 0.4914, 0.2657], ["H", "2i", 0.0431, 0.2711, 0.5347], ["H", "2i", 0.0504, 0.8091, 0.6213], ["H", "2i", 0.1621, 0.6149, 0.5643], ["H", "2i", 0.3494, 0.0901, 0.6649], ["H", "2i", 0.4209, 0.9793, 0.1607], ["H", "2i", 0.4138, 0.3107, 0.577], ["H", "2i", 0.4831, 0.1576, 0.4499]], "relaxed_in": "r²SCAN+rVV10", "starting_structure": "a measured one from the Crystallography Open Database"}, "values": {"band_gap_eV": 2.64, "gap_type": "between opposite spins", "valence_top_at": "zone-boundary point k = (0, 0, 0.5)", "conduction_bottom_at": "zone-boundary point k = (0.5, −0.5, 0)", "least_direct_gap_eV": 2.79, "least_direct_gap_at": "zone-boundary point k = (0, 0, 0.5)", "sizes_of_the_largest_moments_within_atomic_spheres_μB": {"Cu": 0.78}}, "ground_state": {"method": "r²SCAN+rVV10", "program": "dft", "energy_above_hull_meV_per_atom": 275, "band_gap_eV": 1.29, "magnetic_order": "ferromagnetic", "kind_of_order_is_decided_in_this_method": false}, "notes_on_the_results": {"notes": ["The valence top is in the minority spin, and the conduction bottom in the other.", "The remaining notes are on the crystal's structure and ground state.", "Its volume ends 6% smaller than in the measured structure from which it began. The calculation leaves out thermal and zero-point expansion.", "The magnetic order is undecided, since the lowest states are too close to rank with confidence.", "The gap depends on the order: in r²SCAN+rVV10 and on the same k-points, another state, with opposed spins and no net moment, has a gap that is 0.13 eV wider."]}, "run_times": {"this_property": ["HSE06 single point with band energies (39 atoms, 24 k-points, bands at 4 k-points, spin-polarised): 68 s on 16 vCPUs (AMD EPYC)."]}}